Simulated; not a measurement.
{"formula": "ScVO4", "space_group": "Cmcm", "property": "point defect", "of": {"defect": "F on O's site", "site": ["O", "8f", 0, 0.2449, 0.0433]}, "method": {"name": "r²SCAN supercell at one k-point, searched from several starting structures in PBEsol, corrected for its size, and set against HSE06's band edges", "program": "VASP 6.6.1, with our DFT code for the band edges and the permittivity, and pydefect 0.10.1 for the correction"}, "notes": ["Charges from +1 to −1 were calculated, in a supercell of 72 atoms whose images lie 9.5 Å apart. There, at one mean-value k-point, away from Γ, VASP relaxed eleven defect structures with PBEsol, and then, with r²SCAN, the best at each charge that the defect held. A relaxation stops, often at its first step in the second functional, once it is predicted to gain under 4 meV more in the first or 8 meV in the second, and that gain is counted. One that runs out of steps may have up to 50 meV left. The size correction (after Kumagai and Oba) uses a static permittivity of 12.6 to 14.8 by axis. Of two sites it is on the one that is lowest at a charge of +1, by 0.19 eV in PBEsol. Its other charges were started only there, and on another site its levels may differ.", "Only the nearest neighbours are listed, so longer bonds may be left out. In such a compound of V, HSE06's gap may be too wide as well as too narrow, and the levels' depths err with it. The edges' error also passes into the formation energies of charged states, and of those with a shallow or localised carrier.", "The remaining notes are on the crystal's structure and ground state.", "In our tests on thirteen oxides of pentavalent V, the gap in r²SCAN was from 13% narrower than the measured one to 30% wider, and more often wider."], "caution": "Some of these results are doubtful; see the notes after them.", "values": {"host_band_gap_eV": 4.63, "stable_charges": [1, 0], "further_charges_may_be_stable": true, "transition_levels": [{"charges": "+1/0", "above_valence_band_eV": 3.35, "below_conduction_band_eV": 1.28}], "formation_energy_with_fermi_level_at_valence_band_top_eV": {"+1": -2.29, "0": 1.06}, "formation_energy_with_fermi_level_in_mid_gap_eV": 0.02, "growth_for_these_energies": {"favours_the_defect": "most", "chemical_potentials_from_elements_at_0_K_eV": {"F": -3.42, "O": -2.05}, "in_equilibrium_with": ["solid ScOF from the Materials Project", "solid V₆O₁₁F from the Materials Project"]}, "unpaired_electrons": {"+1": 0, "0": 1}, "capture_of_a_carrier": {"charge_before": 0, "captures": "hole", "zero_phonon_line_eV": 3.35, "relaxation_energy_eV": 1.14, "mean_phonon_energy_meV": 84, "huang_rhys_factor": 13.6, "classical_barrier_to_nonradiative_capture_eV": 1.06, "emission_peak_if_radiative_eV": 2.21, "emission_width_at_300_K_eV": 0.76}}, "structure": {"cell": {"a": 5.682, "b": 8.43, "c": 6.518}, "sites": [["Sc", "4a", 0, 0, 0], ["V", "4c", 0, 0.3599, 0.25], ["O", "8f", 0, 0.2449, 0.0433], ["O", "8g", 0.24, 0.9752, 0.25]], "relaxed_in": "r²SCAN", "starting_structure": "a calculated one from the Open Quantum Materials Database"}, "ground_state": {"method": "r²SCAN", "program": "our DFT code", "energy_above_hull_meV_per_atom": 13, "magnetic_order": "none"}, "notes_on_the_results": {"notes": ["Aligned by the mean electrostatic potential, HSE06's valence-band top lies 0.66 eV below r²SCAN's, and its conduction-band bottom 0.56 eV above r²SCAN's, whose gap is 3.41 eV with the supercell's settings. Unless it is said below, a deep level stays put while those edges move, so its depth changes by that edge's shift.", "It isn't clear whether one of its orbitals shifts with a band edge from r²SCAN to HSE06, which leaves its acceptor level (between 4.20 and 4.63 eV above the valence-band top) unsettled.", "At a charge of +1, it has 1 V at 1.80 Å and 1 Sc at 2.21 Å, where O had 1 V at 1.66 Å and 1 Sc at 2.08 Å. At a charge of 0, with one unpaired electron and 88% of the atoms' spin on one V, it has 1 V at 1.87 Å and 1 Sc at 2.11 Å, where O had 1 V at 1.66 Å and 1 Sc at 2.08 Å.", "At a charge of 0 the defect can capture a hole from the valence-band top, which frees 3.35 eV. The atoms then move, by 1.6 amu^½ Å in mass-weighted distance, and give 1.14 eV to phonons, so the emission peaks at 2.21 eV. Of that relaxation, 0.32 eV is the correction for the cell's size, mostly for the ions' polarisation beyond it. The motion and its forces are only those within the cell. By the forces that set off that motion, the phonons' mean energy is 84 meV, and so the Huang–Rhys factor is 14. That makes the band 0.73 eV wide at half its height in the cold, and 0.76 eV at 300 K. The two states' parabolas cross 1.1 eV up, which is the classical barrier to capture without light. Any error in HSE06's gap passes into these energies. Stiff modes rule the phonons' mean energy, so the Huang–Rhys factor is a lower bound. The hole is taken from its band's edge, though by this method it first traps itself in this crystal, by 0.45 eV, which would lower the zero-phonon line by as much. In our tests in GaN, this method's emission peaks were 0.15 to 0.9 eV too low.", "At a charge of −1 the extra electrons spread widely from each of the search's usual starting structures that settled in PBEsol, whose conduction band lies too low. So three distorted starting structures were relaxed again at a k-point where that band lies 0.16 eV higher. None gave a settled structure with those electrons localised in the gap. A DX centre isn't ruled out.", "These numbers aren't settled, and are only for information. With the Fermi level at the valence-band top, the formation energy came out at 5.81 eV at a charge of −1.", "F₂ and O₂ are taken as no richer than at 1000 K and 1 bar, and all else is at 0 K. With the Fermi level less than 2.29 eV above the valence-band top its energy is below zero, so it would form until it had pushed the Fermi level back.", "The remaining notes are on the crystal's structure and ground state.", "The crystal lies 13 meV per atom above another structure of this formula, a measured one (COD 4501809) in space group I4_1/amd."], "on_the_method": {"known_error": "Twenty donors' levels were 0.15 eV from measured ones on average, but the seven deeper than 0.1 eV were 0.4 off and the worst 1.4; formation energies were 0.5 eV off for Schottky and Frenkel pairs, nearly all in halides, and a like calculation of neutral oxygen vacancies was 0.8 eV off."}}, "run_times": {"this_property": ["Our DFT code, r²SCAN single point (12 atoms, 60 k-points): 7 s on 4 vCPUs (AMD EPYC).", "Our DFT code, HSE06 single point with band energies (12 atoms, 45 k-points, bands at 5 k-points): 53 s on 16 vCPUs (AMD EPYC).", "Our DFT code, r²SCAN single point with band energies (12 atoms, 180 k-points, bands at 4 k-points): 8 s on 4 vCPUs (AMD EPYC).", "Our DFT code, r²SCAN DFPT Γ-point phonons, permittivity and Born charges with their ground state (12 atoms, 60 k-points, further k-points of its own for the field's response): 19 s on 16 vCPUs (AMD EPYC).", "pydefect, finite-size charge corrections, 13 runs: 2 to 4 s each on 4 vCPUs (AMD EPYC), summing to 30 s.", "Its runs, timed or not, include those on the perfect crystal, and any on an element, but not those behind its hull of competing phases."]}}